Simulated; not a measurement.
{"material": "Au(111) on La-ended La₂SiO₅(010) (X1 oxyorthosilicate structure)", "family": "metal films on oxides and halides", "design": {"metal": "Au(111)", "substrate": "La2SiO5(010):La"}, "interface": "Au(111) on La-ended La₂SiO₅(010) (X1 oxyorthosilicate structure)", "metal_structure": "fcc", "model": "A clean film on a clean face, at 0 K. It is strained to a common cell with at least six of its atoms to a layer, and never to a smaller one or a multiple of that, even where the two lattices match, so it usually meets the face at many different sites. The work of adhesion is the work to part them, or twice the metal's surface energy if that is less. The contact angle follows from it by the Young–Dupré equation.", "method": "r²SCAN+rVV10 with PAW at 450 eV, in the DFT code. The learned potential PET-MAD searched for the face's reconstruction and the film's placing, and DFT relaxed the lowest that it found, with the ceramic's lower half held and the film's outer layers rigid. There is no dipole correction. Each material's crystal and surface energy, and an insulator's band edges, were calculated once beforehand, and aren't among this design's timed runs.", "check_against_measurements": {"summary": "The work of adhesion was compared with published wetting, mostly read at second hand (Harding 1970, Ogino 1973, Li 1992, Gladkikh 2015, and others). Nearly all is of liquid drops, whose works were divided by 0.78, the median ratio of the liquids' measured tensions to the calculated surface energies. On 46 pairs, changes were 0.73 J/m² off, against 0.84 for predicting none, but changes of substrate alone were no better than predicting none, and Fe, Co and Ni on silica came out about 1 J/m² too low. So the least change is supported only for a change of metal. A single contact angle, fitted to all pairs, does better, at 0.60. Pairs that reacted in the laboratory were left out, though some are allowed here, such as Ti on MgO. The angle was not scored, and the height and the barrier are unchecked. Three pairs that were found later, on Y₂O₃ and BaTiO₃, were missed by 0.4 to 0.6 J/m², and leave those figures nearly as they are. Only 16 of the listed crystals were compared, so the rest are unchecked, as are films of Sb, Bi and compounds.", "properties": {"work of adhesion": {"bar": "missed, with an error in a change of 0.73 J/m² where at most 0.45 was allowed, and 73% of signs right where 80% were needed", "least_change_taken_as_resolved": "0.8 J/m²"}}, "failed": {"a work of adhesion's change between two substrates": "an error in a change of 0.68 J/m², against a bar of 0.45 and 0.60 for predicting no change"}}, "warnings": ["This face's ending names its highest atoms, or an ionic crystal's highest cation, which needn't make up its whole outer plane.", "To fit the cell, the film is strained by over 7% in one direction, far more than a thick film would hold. The work to part is that strained film's, while the metal's surface energy, which sets the contact angle and caps the work of adhesion, is the unstrained one."], "caution": "Some of these results are doubtful; see the notes after them.", "work_of_adhesion_J_per_m2": 0.71, "work_to_part_J_per_m2": 0.71, "work_to_part_before_sides_relax_J_per_m2": 0.98, "work_to_part_by_PET_MAD_J_per_m2": 0.37, "given_back_as_sides_relax_J_per_m2": {"film": 0.15, "ceramic": 0.11}, "contact_angle_degrees": 115, "metal_surface_energy_J_per_m2": 1.22, "ceramic_surface_energy_mean_of_both_faces_J_per_m2": 1.41, "first_layer_above_highest_ceramic_atom_angstrom": 2.37, "first_layer_to_nearest_ceramic_atom": {"Au–La": {"least_angstrom": 3.06, "mean_angstrom": 3.69, "film_atoms": 17, "film_atoms_near_the_least": 6, "near_means_within_angstrom": 0.35}, "Au–O": {"least_angstrom": 2.09, "mean_angstrom": 3.35, "film_atoms": 17, "film_atoms_near_the_least": 2, "near_means_within_angstrom": 0.35}, "Au–Si": {"least_angstrom": 4.85, "mean_angstrom": 5.73, "film_atoms": 17, "film_atoms_near_the_least": 5, "near_means_within_angstrom": 0.35}}, "in_the_top_angstrom_of_a_cell_of_the_bare_face": "2 La and 4 O", "area_angstrom2": 123.8, "film_principal_strains": [0.0791, -0.0727], "angle_as_laid_between_film_shortest_in_plane_bond_and_face_shortest_repeat_degrees": 9.6, "k_mesh": [3, 2, 1], "electron_barrier_with_HSE06_edges_eV": 3.44, "ceramic_HSE06_gap_on_its_mesh_eV": 6.28, "barrier_range_over_the_middle_atoms_eV": 0.71, "barrier_definition": "The bulk's HSE06 conduction edge, lined up on the electrostatic potential at the slab's middle atoms, less the slab's r²SCAN+rVV10 Fermi level. The range is the span of those atoms' line-ups. That span is between single sites of a thin, relaxed slab, and isn't the mean's error. In 173 test designs the innermost atoms alone moved the mean by at most about 0.25 eV.", "bulk_HSE06_and_r2SCAN_edges_seconds_on_16_CPUs": 377, "crystals": ["La₂SiO₅ is indexed in P21/c, with a = 9.288 Å, b = 7.463 Å, c = 7.031 Å, β = 108.5°, as DFT relaxed it. It started from the Materials Project's entry mp-5152, which PET-MAD relaxed first."], "structure_relaxed_by_PET_MAD": {"cell_angstrom": [[-4.079, 8.806, 0.0], [-9.984, -8.806, 0.0], [0.0, 0.0, 35.306]], "elements": ["La", "La", "O", "O", "O", "O", "La", "La", "O", "O", "O", "O", "La", "La", "O", "O", "O", "O", "La", "La", "Si", "Si", "O", "O", "O", "O", "O", "O", "O", "O", "Si", "Si", "La", "La", "O", "O", "O", "O", "La", "La", "O", "O", "O", "O", "La", "La", "O", "O", "O", "O", "La", "La", "Si", "Si", "O", "O", "O", "O", "O", "O", "O", "O", "Si", "Si", "La", "La", "O", "O", "O", "O", "La", "La", "O", "O", "O", "O", "La", "La", "O", "O", "O", "O", "La", "La", "Si", "Si", "O", "O", "O", "O", "O", "O", "O", "O", "Si", "Si", "La", "La", "O", "O", "O", "O", "La", "La", "O", "O", "O", "O", "La", "La", "O", "O", "O", "O", "La", "La", "Si", "Si", "O", "O", "O", "O", "O", "O", "O", "O", "Si", "Si", "Au", "Au", "Au", "Au", "Au", "Au", "Au", "Au", "Au", "Au", "Au", "Au", "Au", "Au", "Au", "Au", "Au", "Au", "Au", "Au", "Au", "Au", "Au", "Au", "Au", "Au", "Au", "Au", "Au", "Au", "Au", "Au", "Au", "Au", "Au", "Au", "Au", "Au", "Au", "Au", "Au", "Au", "Au", "Au", "Au", "Au", "Au", "Au", "Au", "Au", "Au", "Au", "Au", "Au", "Au", "Au", "Au", "Au", "Au", "Au", "Au", "Au", "Au", "Au", "Au", "Au", "Au", "Au"], "positions_angstrom": [[-6.766, -4.071, 19.869], [-3.815, 4.773, 19.869], [-4.537, -3.25, 19.679], [-11.544, -3.257, 19.656], [-5.982, 3.83, 20.115], [-8.799, -5.311, 19.943], [-4.66, -1.053, 19.599], [-11.686, -1.05, 19.57], [-9.921, 0.513, 18.732], [-2.893, 0.496, 18.72], [-3.942, 7.171, 19.696], [-6.89, -1.624, 19.73], [-5.142, 7.638, 17.853], [-8.103, -1.16, 17.906], [-9.606, 3.219, 18.171], [-2.592, 3.209, 18.178], [-7.912, -3.513, 17.892], [-4.949, 5.28, 17.87], [-7.235, 4.326, 18.319], [-10.171, -4.542, 18.335], [-9.665, 1.673, 17.649], [-2.637, 1.665, 17.647], [-3.263, -2.032, 17.483], [-10.293, -2.024, 17.476], [-5.639, -0.987, 17.242], [-12.669, -0.988, 17.224], [-8.279, 1.26, 16.848], [-1.248, 1.265, 16.842], [-10.814, 1.714, 16.446], [-3.785, 1.705, 16.442], [-4.464, -1.803, 16.399], [-11.488, -1.804, 16.388], [-6.957, -4.626, 16.116], [-3.996, 4.167, 16.106], [-6.253, 3.326, 16.058], [-9.206, -5.473, 16.056], [-4.879, -3.315, 15.944], [-11.912, -3.311, 15.926], [-8.986, -7.831, 15.749], [-6.041, 0.967, 15.751], [-4.803, 7.979, 15.099], [-7.753, -0.825, 15.096], [-4.122, -0.894, 15.103], [-11.152, -0.889, 15.093], [-9.56, 0.961, 14.379], [-2.53, 0.961, 14.374], [-8.129, -3.364, 14.248], [-5.178, 5.442, 14.251], [-9.73, 3.331, 14.191], [-2.696, 3.324, 14.181], [-7.51, 4.308, 14.312], [-10.459, -4.495, 14.309], [-4.994, 7.008, 13.827], [-7.946, -1.796, 13.825], [-7.361, 1.795, 13.76], [-10.312, -7.013, 13.762], [-11.916, 1.174, 13.514], [-4.887, 1.171, 13.516], [-2.153, -1.237, 12.915], [-9.183, -1.236, 12.911], [-6.705, -1.823, 12.746], [-3.754, 6.983, 12.748], [-9.089, -7.032, 12.667], [-6.136, 1.774, 12.667], [-6.604, -4.287, 12.341], [-3.652, 4.519, 12.341], [-4.338, -3.4, 12.32], [-11.37, -3.4, 12.32], [-5.952, 3.354, 12.268], [-8.905, -5.452, 12.268], [-4.502, -0.974, 12.122], [-11.533, -0.974, 12.122], [-10.022, 0.889, 11.376], [-2.99, 0.889, 11.376], [-9.37, -7.949, 11.379], [-6.418, 0.857, 11.379], [-5.06, 7.651, 10.564], [-8.013, -1.155, 10.564], [-9.311, 3.325, 10.448], [-2.279, 3.325, 10.448], [-7.836, -3.524, 10.501], [-4.884, 5.282, 10.501], [-7.174, 4.609, 10.467], [-10.127, -4.197, 10.467], [-9.661, 1.766, 10.079], [-2.63, 1.766, 10.079], [-3.204, -1.723, 9.864], [-10.235, -1.723, 9.864], [-5.644, -1.216, 10.015], [-12.676, -1.216, 10.015], [-8.483, 0.983, 9.232], [-1.452, 0.983, 9.232], [-10.855, 1.915, 8.947], [-3.824, 1.915, 8.947], [-4.551, -1.702, 8.93], [-11.583, -1.702, 8.93], [-6.79, -4.425, 8.369], [-3.837, 4.381, 8.369], [-6.275, 3.578, 8.479], [-9.228, -5.228, 8.479], [-4.596, -3.222, 8.367], [-11.627, -3.222, 8.367], [-9.043, -7.524, 8.968], [-6.09, 1.282, 8.968], [-4.46, 6.842, 8.183], [-7.412, -1.964, 8.183], [-4.664, -0.582, 7.728], [-11.696, -0.582, 7.728], [-9.475, 0.858, 6.802], [-2.443, 0.858, 6.802], [-7.882, -3.72, 6.354], [-4.929, 5.086, 6.354], [-9.086, 3.192, 6.811], [-2.054, 3.192, 6.811], [-7.34, 4.484, 6.644], [-10.292, -4.322, 6.644], [-4.742, 6.706, 6.583], [-7.695, -2.1, 6.583], [-6.774, 0.803, 6.786], [-9.726, -8.003, 6.786], [-11.446, 0.568, 5.5], [-4.415, 0.568, 5.5], [-2.007, -1.347, 6.141], [-9.038, -1.347, 6.141], [-6.294, -1.573, 5.8], [-13.325, -1.573, 5.8], [-12.601, -0.184, 6.276], [-5.57, -0.184, 6.276], [-10.019, 7.954, 22.652], [-8.2, 5.863, 22.643], [-6.494, 3.698, 22.264], [-8.679, 10.494, 22.586], [-11.35, 5.363, 22.826], [-9.556, 3.264, 22.596], [-11.87, 9.958, 22.556], [-14.338, 4.812, 22.646], [-12.738, 2.668, 22.029], [-10.845, 0.726, 22.525], [-13.139, 7.433, 22.533], [-15.651, 2.188, 22.523], [-13.844, 0.109, 22.552], [-16.107, 6.888, 22.711], [-6.894, 8.424, 22.55], [-15.115, -2.457, 22.686], [-17.359, 4.273, 22.843], [-10.136, 9.616, 25.032], [-8.317, 7.566, 25.041], [-6.542, 5.486, 25.014], [-8.905, 12.174, 25.035], [-11.422, 7.056, 25.089], [-9.605, 4.953, 25.067], [-7.744, 2.952, 24.854], [-14.433, 6.54, 25.06], [-12.718, 4.414, 25.072], [-10.933, 2.378, 24.982], [-13.186, 9.161, 25.023], [-15.697, 3.908, 25.096], [-13.883, 1.88, 24.843], [-12.16, -0.21, 25.058], [-17.018, 1.354, 25.034], [-15.225, -0.699, 25.047], [-17.544, 5.99, 25.106], [-10.253, 11.275, 27.438], [-8.466, 9.203, 27.438], [-6.679, 7.131, 27.438], [-4.892, 5.059, 27.438], [-11.535, 8.685, 27.438], [-9.748, 6.613, 27.438], [-7.961, 4.541, 27.438], [-14.604, 8.167, 27.438], [-12.817, 6.095, 27.438], [-11.03, 4.023, 27.438], [-9.243, 1.951, 27.438], [-15.886, 5.577, 27.438], [-14.099, 3.505, 27.438], [-12.312, 1.433, 27.438], [-17.168, 2.987, 27.438], [-15.381, 0.915, 27.438], [-13.594, -1.157, 27.438], [-9.916, 8.167, 29.806], [-8.129, 6.095, 29.806], [-6.342, 4.023, 29.806], [-8.634, 10.757, 29.806], [-11.198, 5.577, 29.806], [-9.411, 3.505, 29.806], [-11.703, 10.239, 29.806], [-14.267, 5.059, 29.806], [-12.48, 2.987, 29.806], [-10.693, 0.915, 29.806], [-12.985, 7.649, 29.806], [-15.549, 2.469, 29.806], [-13.762, 0.397, 29.806], [-16.054, 7.131, 29.806], [-6.847, 8.685, 29.806], [-15.044, -2.193, 29.806], [-17.336, 4.541, 29.806]]}, "structure_relaxed_by_DFT": {"cell_angstrom": [[-4.079, 8.806, 0.0], [-9.984, -8.806, 0.0], [0.0, 0.0, 35.306]], "elements": ["La", "La", "O", "O", "O", "O", "La", "La", "O", "O", "O", "O", "La", "La", "O", "O", "O", "O", "La", "La", "Si", "Si", "O", "O", "O", "O", "O", "O", "O", "O", "Si", "Si", "La", "La", "O", "O", "O", "O", "La", "La", "O", "O", "O", "O", "La", "La", "O", "O", "O", "O", "La", "La", "Si", "Si", "O", "O", "O", "O", "O", "O", "O", "O", "Si", "Si", "La", "La", "O", "O", "O", "O", "La", "La", "O", "O", "O", "O", "La", "La", "O", "O", "O", "O", "La", "La", "Si", "Si", "O", "O", "O", "O", "O", "O", "O", "O", "Si", "Si", "La", "La", "O", "O", "O", "O", "La", "La", "O", "O", "O", "O", "La", "La", "O", "O", "O", "O", "La", "La", "Si", "Si", "O", "O", "O", "O", "O", "O", "O", "O", "Si", "Si", "Au", "Au", "Au", "Au", "Au", "Au", "Au", "Au", "Au", "Au", "Au", "Au", "Au", "Au", "Au", "Au", "Au", "Au", "Au", "Au", "Au", "Au", "Au", "Au", "Au", "Au", "Au", "Au", "Au", "Au", "Au", "Au", "Au", "Au", "Au", "Au", "Au", "Au", "Au", "Au", "Au", "Au", "Au", "Au", "Au", "Au", "Au", "Au", "Au", "Au", "Au", "Au", "Au", "Au", "Au", "Au", "Au", "Au", "Au", "Au", "Au", "Au", "Au", "Au", "Au", "Au", "Au", "Au"], "positions_angstrom": [[-6.716, -4.029, 19.79], [-3.761, 4.803, 19.814], [-4.467, -3.233, 19.771], [-11.488, -3.232, 19.672], [-5.914, 3.765, 20.074], [-8.73, -5.346, 19.78], [-4.619, -1.018, 19.556], [-11.64, -1.019, 19.533], [-9.88, 0.554, 18.76], [-2.868, 0.547, 18.753], [-3.891, 7.211, 19.716], [-6.833, -1.603, 19.716], [-5.138, 7.684, 17.865], [-8.082, -1.118, 17.862], [-9.567, 3.254, 18.16], [-2.562, 3.247, 18.168], [-7.899, -3.463, 17.857], [-4.943, 5.325, 17.874], [-7.198, 4.344, 18.279], [-10.169, -4.477, 18.197], [-9.632, 1.696, 17.651], [-2.608, 1.693, 17.651], [-3.266, -1.998, 17.518], [-10.278, -1.967, 17.473], [-5.625, -0.963, 17.232], [-12.663, -0.978, 17.22], [-8.243, 1.274, 16.864], [-1.209, 1.28, 16.878], [-10.789, 1.716, 16.459], [-3.757, 1.717, 16.452], [-4.446, -1.788, 16.395], [-11.479, -1.789, 16.375], [-6.935, -4.631, 16.089], [-3.983, 4.175, 16.092], [-6.242, 3.344, 16.09], [-9.198, -5.456, 16.063], [-4.834, -3.318, 15.979], [-11.849, -3.333, 15.984], [-8.974, -7.824, 15.737], [-6.021, 0.984, 15.736], [-4.818, 7.976, 15.137], [-7.766, -0.83, 15.134], [-4.11, -0.884, 15.1], [-11.175, -0.889, 15.069], [-9.552, 0.964, 14.358], [-2.521, 0.965, 14.354], [-8.133, -3.368, 14.266], [-5.184, 5.439, 14.272], [-9.721, 3.345, 14.195], [-2.693, 3.347, 14.191], [-7.495, 4.311, 14.286], [-10.446, -4.495, 14.267], [-4.995, 7.01, 13.848], [-7.945, -1.796, 13.846], [-7.352, 1.802, 13.774], [-10.306, -7.007, 13.771], [-11.914, 1.181, 13.52], [-4.884, 1.174, 13.52], [-2.151, -1.226, 12.937], [-9.181, -1.227, 12.937], [-6.696, -1.822, 12.779], [-3.745, 6.982, 12.782], [-9.089, -7.032, 12.667], [-6.136, 1.774, 12.667], [-6.604, -4.287, 12.341], [-3.652, 4.519, 12.341], [-4.338, -3.4, 12.32], [-11.37, -3.4, 12.32], [-5.952, 3.354, 12.268], [-8.905, -5.452, 12.268], [-4.502, -0.974, 12.122], [-11.533, -0.974, 12.122], [-10.022, 0.889, 11.376], [-2.99, 0.889, 11.376], [-9.37, -7.949, 11.379], [-6.418, 0.857, 11.379], [-5.06, 7.651, 10.564], [-8.013, -1.155, 10.564], [-9.311, 3.325, 10.448], [-2.279, 3.325, 10.448], [-7.836, -3.524, 10.501], [-4.884, 5.282, 10.501], [-7.174, 4.609, 10.467], [-10.127, -4.197, 10.467], [-9.661, 1.766, 10.079], [-2.63, 1.766, 10.079], [-3.204, -1.723, 9.864], [-10.235, -1.723, 9.864], [-5.644, -1.216, 10.015], [-12.676, -1.216, 10.015], [-8.483, 0.983, 9.232], [-1.452, 0.983, 9.232], [-10.855, 1.915, 8.947], [-3.824, 1.915, 8.947], [-4.551, -1.702, 8.93], [-11.583, -1.702, 8.93], [-6.79, -4.425, 8.369], [-3.837, 4.381, 8.369], [-6.275, 3.578, 8.479], [-9.228, -5.228, 8.479], [-4.596, -3.222, 8.367], [-11.627, -3.222, 8.367], [-9.043, -7.524, 8.968], [-6.09, 1.282, 8.968], [-4.46, 6.842, 8.183], [-7.412, -1.964, 8.183], [-4.664, -0.582, 7.728], [-11.696, -0.582, 7.728], [-9.475, 0.858, 6.802], [-2.443, 0.858, 6.802], [-7.882, -3.72, 6.354], [-4.929, 5.086, 6.354], [-9.086, 3.192, 6.811], [-2.054, 3.192, 6.811], [-7.34, 4.484, 6.644], [-10.292, -4.322, 6.644], [-4.742, 6.706, 6.583], [-7.695, -2.1, 6.583], [-6.774, 0.803, 6.786], [-9.726, -8.003, 6.786], [-11.446, 0.568, 5.5], [-4.415, 0.568, 5.5], [-2.007, -1.347, 6.141], [-9.038, -1.347, 6.141], [-6.294, -1.573, 5.8], [-13.325, -1.573, 5.8], [-12.601, -0.184, 6.276], [-5.57, -0.184, 6.276], [-10.066, 7.887, 22.55], [-8.289, 5.706, 22.462], [-6.507, 3.539, 22.156], [-8.664, 10.35, 22.461], [-11.367, 5.319, 22.747], [-9.623, 3.174, 22.539], [-11.967, 9.857, 22.435], [-14.253, 4.607, 22.533], [-13.043, 2.271, 21.482], [-10.943, 0.657, 22.468], [-13.219, 7.336, 22.474], [-15.744, 1.955, 22.404], [-13.9, -0.139, 22.409], [-16.069, 6.705, 22.633], [-6.951, 8.202, 22.486], [-15.129, -2.658, 22.609], [-17.333, 4.114, 22.764], [-10.167, 9.581, 24.872], [-8.36, 7.529, 24.896], [-6.606, 5.459, 24.883], [-8.965, 12.138, 24.883], [-11.454, 7.039, 24.954], [-9.615, 4.923, 24.921], [-7.761, 2.909, 24.715], [-14.454, 6.487, 24.936], [-12.742, 4.373, 24.948], [-10.97, 2.334, 24.893], [-13.228, 9.13, 24.89], [-15.667, 3.84, 24.955], [-13.844, 1.844, 24.533], [-12.203, -0.274, 24.909], [-17.057, 1.325, 24.914], [-15.244, -0.728, 24.91], [-17.567, 5.924, 24.956], [-10.286, 11.316, 27.239], [-8.499, 9.244, 27.239], [-6.712, 7.172, 27.239], [-4.926, 5.1, 27.239], [-11.568, 8.726, 27.239], [-9.781, 6.654, 27.239], [-7.994, 4.582, 27.239], [-14.637, 8.208, 27.239], [-12.85, 6.136, 27.239], [-11.064, 4.064, 27.239], [-9.277, 1.992, 27.239], [-15.919, 5.618, 27.239], [-14.132, 3.546, 27.239], [-12.346, 1.474, 27.239], [-17.201, 3.028, 27.239], [-15.414, 0.956, 27.239], [-13.628, -1.116, 27.239], [-9.95, 8.208, 29.606], [-8.163, 6.136, 29.606], [-6.376, 4.064, 29.606], [-8.668, 10.798, 29.606], [-11.232, 5.618, 29.606], [-9.445, 3.546, 29.606], [-11.737, 10.28, 29.606], [-14.301, 5.1, 29.606], [-12.514, 3.028, 29.606], [-10.727, 0.956, 29.606], [-13.019, 7.69, 29.606], [-15.583, 2.51, 29.606], [-13.796, 0.438, 29.606], [-16.088, 7.172, 29.606], [-6.881, 8.726, 29.606], [-15.078, -2.152, 29.606], [-17.37, 4.582, 29.606]]}, "notes_on_the_results": {"warnings": ["The ceramic's top, from which the height is taken, is at its highest O, and 0.30 Å above the bare face's. Of the atoms in its outer 1 Å, 1 of 8 O has risen by 0.32 Å and 1 of 4 La has risen by 0.11 Å. The rest have kept their heights within 0.1 Å."]}, "run_times": ["search of a film's placings with PET-MAD (196 atoms): 128 s on 16 vCPUs (Intel Xeon).", "r²SCAN+rVV10 relaxation of a slab, 5 runs (68 to 196 atoms): 75 to 1,723 s each on 16 vCPUs (AMD EPYC, Intel Xeon).", "r²SCAN+rVV10 levels of a slab (196 atoms): 288 s on 16 vCPUs (AMD EPYC)."]}